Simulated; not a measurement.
{"material": "Fd-3m YPt₂(100) on P-42₁c Pd₄S(100)", "family": "joints between two conductors", "design": {"substrate": "Pd4S", "film": "YPt2", "fit": 1}, "method": "One abrupt interface between two stoichiometric slabs in vacuum, at 0 K, with the film strained to the substrate. Each crystal was relaxed beforehand in r²SCAN+rVV10 in VASP. The learned potential PET-MAD ranked its faces and endings, and with D3 chose the arrangement, and but for a ferromagnet set the film's thinning and inner displacements and each slab's far face, which DFT holds as they are. r²SCAN+rVV10 in our DFT code (PAW, 480 eV, dipole correction) relaxed up to 6 Å on each side of the interface, and the same atoms of each slab alone, for up to three pairs of endings. The values are those of the pair with the highest work of separation less what its two cuts cost in the potential.", "check_against_measurements": {"summary": "The works were compared with published values for 30 pairs. The 6 pairs of solid elements, whose values rest on estimated surface energies, were 0.27 J/m² off (root mean square), but the 24 of a metal on a carbide, nitride or boride, mostly measured as liquid drops and then raised by 28% (the median by which the solid metals' calculated surface energies exceed their liquids' measured surface tensions), were 1.3 J/m² too high on average, and their differences hardly beat predicting none (1.15 against 1.26 J/m²). The work functions of 41 faces, nearly all of elements, were 0.31 eV off, and 0.11 eV too low on average. Works between other compounds, and the distance, are unchecked. About a fifth of the library was added after this comparison: most of its magnets, ordered alloys and semimetals, every crystal of over 24 atoms, and those with Pr, Nd or a noble gas.", "properties": {"work of separation": {"bar": "missed, with an error in a change of 1.18 J/m², against a bar of 0.45 and 1.44 for predicting no change", "least_change_taken_as_resolved": "1.45 J/m²"}, "contact potential": {"bar": "missed, with an error in a change of 0.41 eV, against a bar of 0.30 and 0.82 for predicting no change", "least_change_taken_as_resolved": "0.45 eV"}}}, "known_limit": "Where a line on other endings gives only their values, their warnings weren't printed. Such an ending may have a field, charge in its bands, next to no gap or rearranged atoms, as about half of those in a test of junctions did.", "warnings": ["Nothing tests whether the two crystals would react, or whether this interface could be grown. Other faces, endings or oxygen contents can give very different values."], "caution": "Some of these results are doubtful; see the notes after them.", "substrate": {"formula": "Pd4S", "space_group": "P-42_1c", "lattice_lengths_A": [5.136, 5.136, 5.599], "face": "(100)", "cells_in_the_ending": 1, "outer_planes_before_relaxing": "Pd, Pd₂ at 0.5 Å, Pd at 1.1 Å, S at 1.8 Å", "bare_work_function_eV": 4.89}, "film": {"formula": "YPt2", "space_group": "Fd-3m", "lattice_lengths_A": [7.633, 7.633, 7.633], "face": "(100)", "cells_in_the_ending": 1, "outer_planes_before_relaxing": "Pt₂, Y at 1.0 Å, Pt₂ at 1.9 Å, Y at 2.9 Å", "bare_work_function_eV": 4.48}, "fit": "1 cell of YPt₂(100) on 1 of Pd₄S(100), with [01-1] along [010], in 28.8 Å² and 46 atoms; the film is strained by +3.8% and −4.8% in the plane and +0.9% along its normal", "values": {"work_of_separation_J_per_m2": 3.53, "shortest_distance_across_A": 2.66, "contact_potential_eV": -0.41}, "standard_errors": {}, "definitions": {"work_of_separation_J_per_m2": "The energy to part the interface into two relaxed slabs, with the film still strained.", "shortest_distance_across_A": "The shortest distance between an atom of the substrate and one of the film.", "contact_potential_eV": "The film's work function less the substrate's, on the bare faces that join."}, "search": ["the learned potential PET-MAD, with D3's dispersion, relaxed 64 placings of 6 pairs of endings, and has a work of separation of 3.62 J/m² for this one", "Pd₄S ends, before relaxing and in one cell of its face, in Pd, Pd₂ at 0.5 Å, Pd at 1.1 Å, S at 1.8 Å", "YPt₂ ends, before relaxing and in one cell of its face, in Pt₂, Y at 1.0 Å, Pt₂ at 1.9 Å, Y at 2.9 Å"], "other_endings": ["in the same DFT with YPt₂ ending in Y, Pt₂ at 1.0 Å, Y at 1.9 Å, Pt₂ at 2.9 Å, which ranks 0.17 J/m² behind: contact potential −1.39 eV and work of separation 3.38 J/m²", "in the same DFT with YPt₂ ending in Pt, Y at 1.0 Å, Pt₂ at 1.9 Å, Y at 2.9 Å, which ranks 0.17 J/m² behind: contact potential −1.04 eV and work of separation 3.61 J/m²"], "bonding": "shortest distance across 2.66 Å (Pt–Pd, the film's atom first); contacts within 1.17 times their covalent radii and 0.7 Å of both atoms' shortest: Pt–Pd 31.3 per nm² at 2.66–3.13 Å, Y–Pd 13.9 per nm² at 2.77–3.07 Å", "structure": {"cell_A": [[5.136, 0.0, 0.0], [0.0, 5.599, 0.0], [0.0, 0.0, 40.32]], "symbols": "S Pd Pd Pd Pd S Pd Pd Pd Pd S Pd Pd Pd Pd S Pd Pd Pd Pd S Pd Pd Pd Pd Y Pt Pt Y Pt Pt Y Pt Pt Y Pt Pt Y Pt Pt Y Pt Pt Y Pt Pt", "substrate_atoms": 25, "positions_from_the_learned_potential_A": [[2.71, 3.04, 7.4], [3.87, 4.87, 8.28], [4.48, 2.09, 8.5], [1.92, 1.23, 8.68], [1.31, 4.01, 8.95], [0.15, 0.28, 9.82], [3.54, 3.66, 10.65], [3.39, 0.85, 11.08], [0.8, 2.11, 11.24], [1.08, 4.85, 11.67], [2.59, 2.81, 12.51], [3.94, 4.72, 13.2], [4.38, 1.92, 13.64], [1.81, 0.88, 13.82], [1.36, 3.74, 14.22], [5.12, 5.59, 15.01], [3.7, 3.68, 15.81], [3.31, 0.8, 16.23], [0.71, 1.88, 16.26], [1.06, 4.59, 16.89], [2.47, 2.88, 17.53], [4.48, 5.55, 18.87], [4.5, 2.77, 18.67], [1.91, 0.93, 18.56], [1.91, 3.94, 19.63], [1.23, 4.22, 32.92], [1.8, 1.41, 32.71], [3.78, 4.24, 31.92], [4.44, 1.44, 31.4], [1.93, 5.58, 30.22], [1.9, 2.87, 30.27], [4.53, 4.23, 29.28], [3.02, 1.48, 28.2], [0.45, 1.45, 28.49], [1.94, 4.27, 27.34], [4.51, 2.87, 26.43], [4.51, 0.07, 26.43], [1.93, 1.47, 25.47], [0.83, 4.27, 24.66], [3.41, 4.25, 24.38], [4.5, 1.45, 23.44], [1.92, 0.07, 22.68], [1.91, 2.89, 22.65], [4.48, 4.23, 21.3], [3.23, 1.48, 20.81], [0.62, 1.48, 20.81]], "relaxed_positions_A": [[2.71, 3.04, 7.4], [3.87, 4.87, 8.28], [4.48, 2.09, 8.5], [1.92, 1.23, 8.68], [1.31, 4.01, 8.95], [0.15, 0.28, 9.82], [3.54, 3.66, 10.65], [3.39, 0.85, 11.08], [0.8, 2.11, 11.24], [1.08, 4.85, 11.67], [2.59, 2.81, 12.51], [3.94, 4.72, 13.2], [4.38, 1.92, 13.64], [1.81, 0.88, 13.82], [1.35, 3.71, 14.23], [5.13, 5.58, 14.98], [3.71, 3.64, 15.81], [3.31, 0.77, 16.19], [0.72, 1.83, 16.31], [1.05, 4.58, 16.88], [2.45, 2.86, 17.53], [4.53, 5.64, 18.83], [4.5, 2.87, 18.64], [1.98, 0.85, 18.57], [1.92, 3.92, 19.64], [1.24, 4.32, 32.91], [1.81, 1.51, 32.7], [3.79, 4.34, 31.92], [4.46, 1.53, 31.39], [1.94, 5.67, 30.21], [1.92, 2.96, 30.27], [4.54, 4.32, 29.28], [3.03, 1.57, 28.19], [0.47, 1.54, 28.48], [1.95, 4.36, 27.33], [4.53, 2.96, 26.42], [4.52, 0.16, 26.42], [1.95, 1.56, 25.45], [0.86, 4.36, 24.65], [3.43, 4.34, 24.34], [4.52, 1.55, 23.42], [1.94, 0.19, 22.66], [1.91, 2.98, 22.62], [4.5, 4.33, 21.26], [3.27, 1.58, 20.8], [0.66, 1.58, 20.75]], "largest_force_eV_per_A": 0.026}, "notes_on_the_results": {"warnings": ["The interface has rearranged, moving an atom of Pd in Pd₄S by 1.2 Å. The work includes that, and another search could end elsewhere."]}, "run_times": ["structure search with the learned potential PET-MAD and D3 (46 atoms): 214 s on 16 vCPUs (AMD EPYC).", "r²SCAN+rVV10 relaxation of a slab in our DFT code, 7 runs (21 to 46 atoms): 30 to 113 s each on 16 vCPUs (AMD EPYC).", "r²SCAN+rVV10 single point of a slab in our DFT code, 7 runs (21 to 46 atoms): 23 to 119 s each on 16 vCPUs (AMD EPYC, Intel Xeon)."]}